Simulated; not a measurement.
{"formula": "LaNi4P12", "space_group": "Im-3", "property": "relaxed structure and formation energy", "method": {"name": "r²SCAN", "program": "dft", "known_error": "On compounds other than oxides and halides in our tests, it missed measured formation enthalpies by 0.06 eV per atom and volumes by 1.6% on average. Its competing phases and elements may have used any of our builds. Put on one zero, their energies agreed within 0.13 meV per atom in nine of ten, but about one magnetic run in fifty ended in another state."}, "notes": ["A learned potential took the relaxation's first steps, and DFT finished it. No distortion of lower symmetry was looked for, except any that an order of spins or orbitals brings, so the crystal may be unstable against one.", "The hull is built from a list of measured and predicted phases of these elements, in the same method. Most of those were relaxed by a learned potential and then loosely by DFT, which in a few left the potential's cell as it was.", "In our tests the cohesive energies of 22 transition metals missed by 0.4 eV per atom on average, and a compound carries its elements' errors in proportion.", "The states at the Fermi level are averaged over about 0.1 eV.", "The formation energy is relative to double hcp La, ferromagnetic fcc Ni and black P (measured enthalpies usually start from red P or else from white P, which lies higher).", "Our list of phases has no other structure of this formula, so none was compared."], "values": {"formation_energy_eV_per_atom": -0.431, "energy_above_hull_meV_per_atom": 115, "cohesive_energy_eV_per_atom": 4.15, "band_gap_eV": 0.0, "states_at_fermi_level_per_eV_per_atom": 0.57, "unenhanced_sommerfeld_coefficient_mJ_per_K2_per_mol_of_atoms": 1.34, "density_g_per_cm3": 4.99, "volume_Å3_per_atom": 14.59, "magnetic_order": "none", "dimensions_of_bonding": 3, "is_polar": false, "nearest_neighbours_Å": {"P–P": 2.22, "Ni–P": 2.32, "La–P": 3.06}, "neighbours": {"La": "12 P at 3.06 Å", "Ni": "6 P at 2.32 Å [NiP₆ octahedron, angles 82 to 98°]", "P": "2 P at 2.22 and 2.27 Å, 2 Ni at 2.32 Å and 1 La at 3.06 Å"}, "shortest_distances_of_other_pairs_Å": {"La–Ni": 3.43, "Ni–Ni": 3.96}, "lowest_mixture_of_other_formulas": [{"formula": "NiP2", "space_group": "Pnnm", "share_of_atoms": 0.663, "formation_energy_eV_per_atom": -0.436, "structure_is_by_analogy": true}, {"formula": "LaP5", "space_group": "P2_1/m", "share_of_atoms": 0.268, "formation_energy_eV_per_atom": -0.693, "structure_is_from": "the Materials Project"}, {"formula": "La6Ni6P17", "space_group": "I-43m", "share_of_atoms": 0.068, "formation_energy_eV_per_atom": -1.038, "structure_is_from": "the Materials Project"}], "energy_above_that_mixture_meV_per_atom": 115}, "structure": {"cell": {"a": 7.915}, "sites": [["La", "2a", 0, 0, 0], ["Ni", "8c", 0.25, 0.25, 0.25], ["P", "24g", 0, 0.1434, 0.3595]], "relaxed_in": "r²SCAN", "before_relaxation": {"source": "a guess, made by putting other elements into another crystal's structure, and relaxing or resizing it with learned potentials", "space_group": "Im-3", "cell": {"a": 7.94}, "sites": [["La", "2a", 0, 0, 0], ["Ni", "8c", 0.25, 0.25, 0.25], ["P", "24g", 0, 0.1423, 0.3603]]}}, "notes_on_the_results": {"notes": ["Through its 12 P, La shares faces with 8 Ni. Through its 6 P, Ni shares faces with 2 La, and corners with 6 Ni (Ni–P–Ni 117°).", "The NiP₂ in the mixture lies 20 meV per atom below a measured form, which is in space group C2/c (COD 1526196).", "The relaxed crystal is itself among the listed phases, one built by analogy with a form of LaFe₄P₁₂.", "No lower state came from starting with parallel or opposed spins."]}, "run_times": {"relaxation_and_ground_state": ["The learned potential PET-OMat, first guess at the structure, which DFT may not use (17 atoms): 8 s on 4 vCPUs (Intel Xeon).", "r²SCAN single point, 7 runs (17 atoms): from 12 s (5×5×5 k-mesh, light settings) to 23 s (5×5×5 k-mesh, spin-polarised, light settings) on 4 vCPUs (Intel Xeon), summing to 2.3 min.", "r²SCAN single point, 3 runs (spin-polarised, light settings): from 16 s (17 atoms, 5×5×5 k-mesh) to 23 s (34 atoms, 108 k-points) on 16 vCPUs (Intel Xeon), summing to 56 s.", "r²SCAN relaxation (17 atoms, 6×6×6 k-mesh, 4 steps): 8 s on 16 vCPUs (Intel Xeon).", "r²SCAN single point with band energies (17 atoms, 6×6×6 k-mesh, bands at 57 k-points): 5 s on 16 vCPUs (AMD EPYC).", "Together these used 28 vCPU-minutes."]}}